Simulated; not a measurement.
{"formula": "C2H18MnN2O12S2", "space_group": "P-1", "property": "band gap", "method": {"name": "HSE06, without phonons or spin–orbit coupling", "program": "dft"}, "notes": ["The least direct gap is taken within one spin.", "Excitations within a partly filled d shell can absorb light far below this gap.", "Coordinates of k are in the reciprocal axes of the conventional cell.", "The remaining notes are on the crystal's structure and ground state.", "r²SCAN+U+rVV10 can choose the wrong magnetic order, or give one to a crystal that really has none."], "caution": "The crystal's structure or ground state is in some doubt; see the notes after the results.", "structure": {"cell": {"a": 6.812, "b": 7.032, "c": 7.256, "alpha": 75.01, "beta": 70.68, "gamma": 78.77}, "sites": [["N", "2i", 0.3185, 0.4953, 0.7588], ["H", "2i", 0.0421, 0.7441, 0.3564], ["H", "2i", 0.1667, 0.6167, 0.1968], ["H", "2i", 0.1969, 0.594, 0.7205], ["H", "2i", 0.254, 0.9602, 0.616], ["H", "2i", 0.257, 0.38, 0.8739], ["H", "2i", 0.3642, 0.3352, 0.5391], ["H", "2i", 0.4111, 0.9452, 0.734], ["H", "2i", 0.4037, 0.5663, 0.8083], ["H", "2i", 0.4185, 0.6894, 0.3705], ["Mn", "1a", 0, 0, 0], ["C", "2i", 0.4568, 0.4153, 0.5839], ["S", "2i", 0.2075, 0.2195, 0.2513], ["O", "2i", 0.0006, 0.7376, 0.607], ["O", "2i", 0.0687, 0.7373, 0.2166], ["O", "2i", 0.1779, 0.1823, 0.0689], ["O", "2i", 0.2659, 0.9261, 0.7519], ["O", "2i", 0.3261, 0.3931, 0.1866], ["O", "2i", 0.3258, 0.0439, 0.3449]], "relaxed_in": "r²SCAN+U+rVV10 (U = 1.7 eV on Mn)", "starting_structure": "a measured one from the Crystallography Open Database"}, "values": {"band_gap_eV": 5.96, "gap_type": "indirect", "valence_top_at": "zone-boundary point k = (0.5, 0, 0.5)", "conduction_bottom_at": "Γ", "least_direct_gap_eV": 5.99, "least_direct_gap_at": "Γ", "sizes_of_the_largest_moments_within_atomic_spheres_μB": {"Mn": 4.31}}, "ground_state": {"method": "r²SCAN+U+rVV10", "program": "dft", "energy_above_hull_meV_per_atom": 47, "band_gap_eV": 4.7, "magnetic_order": "ferromagnetic", "kind_of_order_is_decided_in_this_method": false}, "notes_on_the_results": {"notes": ["Both edges belong to the majority spin.", "The remaining notes are on the crystal's structure and ground state.", "The magnetic order is undecided, since the lowest states are too close to rank with confidence.", "The gap depends on the order: in r²SCAN+U+rVV10 and on the same k-points, another state, with opposed spins and no net moment, has a gap that is 0.09 eV wider."], "on_the_method": {"known_error": "We have no test on such salts of divalent manganese, and in our tests on ten ionic halides without moments, to which it gave 4 to 6 eV, HSE06 was 1.1 to 2.6 eV narrower than the measured band gap."}}, "run_times": {"this_property": ["HSE06 single point with band energies (37 atoms, 3×3×3 k-mesh, bands at 7 k-points, spin-polarised): 38 s on 16 vCPUs (AMD EPYC)."]}}